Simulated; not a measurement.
{"formula": "La3Zn", "space_group": "P4/mmm", "property": "orbital make-up of the electronic states", "method": {"name": "r²SCAN, with Löwdin's projections of the states", "program": "our DFT code", "known_error": "In our tests on 61 crystals, our DFT code and VASP agreed within 0.05 eV on a centre and 1 point on a share nine times in ten, but another choice of orbitals often changes a share by 10 to 60% of itself, and typically moves a centre by 0.1 eV, or by 0.3 for an early metal's d and 0.7 for a metal's p."}, "notes": ["Our DFT code projects the states on free atoms' orbitals, made orthogonal by Löwdin's method, and our own script averages over energy, so counts and shares are approximate.", "A shell's centre is the mean energy of the middle 80% of its filled states, over all its element's atoms, and its marks are the means around their 10% and 90% points. Its count includes its share of the bonds, so a formally empty shell has one too.", "In our tests against measurement (in arXiv:1505.05245 and arXiv:2007.11150), r²SCAN put the d states of Zn and Cd 1.6 to 3.2 eV too high.", "Energies are from the Fermi level, and states are counted down to −12 eV, or −17 for La 5d and Zn 3d. A shell may have gaps between its marks, so its centre is a mean and needn't be a level. Weight in a distant band can pull a mark far out, and the centre too.", "Densities of states are of both spins, and are converged to about 5%, except beside narrow peaks and in dips. Those at the Fermi level are averaged over about 0.1 eV, so beside a steep edge they take in its tail.", "The rest of the states lies in shells that aren't named, such as most elements' outer s, or in no orbital, as between the atoms. Most metals' empty p shells aren't projected on, so their neighbours' counts and shares take in part of that weight.", "The d shell of La is wide enough to take in part of the neighbours' states, so its weight in the filled states and at the Fermi level can be too high.", "The f shell of La is empty in the free atom, so its count is mixed in from other states, and its weight in the filled states and at the Fermi level depends much on the projection."], "caution": "The crystal's structure or ground state is in some doubt; see the notes after the results.", "structure": {"cell": {"a": 3.834, "c": 8.823}, "sites": [["La", "1a", 0, 0, 0], ["La", "2h", 0.5, 0.5, 0.2994], ["Zn", "1b", 0, 0, 0.5]], "relaxed_in": "r²SCAN", "starting_structure": "a calculated one from the Alexandria database"}, "values": {"filled_shells": {"La 5d": {"electrons_per_atom": 2.4, "centre_eV": -1.0, "lower_mark_eV": -2.9, "upper_mark_eV": -0.2}, "La 4f": {"electrons_per_atom": 0.1, "centre_eV": -0.67, "lower_mark_eV": -2.2, "upper_mark_eV": -0.1}, "Zn 3d": {"electrons_per_atom": 9.9, "centre_eV": -7.13, "lower_mark_eV": -7.2, "upper_mark_eV": -7.1}}, "states_at_the_fermi_level_per_eV_per_atom": 0.78, "mean_states_per_eV_per_atom_in_ranges_from_the_fermi_level": {"−1.5 to 0 eV": 1.18, "−0.3 to 0 eV": 1.04, "0 to 0.3 eV": 0.77, "0 to 1.5 eV": 1.3}, "shares_at_the_fermi_level_percent": {"La 5d": 76, "La 4f": 9, "the rest": 15}, "states_at_the_fermi_level_per_eV_per_atom_of_its_element": {"La 5d": 0.78, "La 4f": 0.091, "Zn 3d": 0.013}}, "ground_state": {"method": "r²SCAN", "program": "our DFT code", "energy_above_hull_meV_per_atom": 0, "magnetic_order": "antiferromagnetic"}, "notes_on_the_results": {"notes": ["Within 1.5 eV of the Fermi level the density of states, per eV and atom and averaged over about 0.1 eV, is highest (2.16) at the upper end of that range. Within 1.5 eV of the Fermi level it is lowest (0.67) at +0.10 eV.", "The remaining notes are on the crystal's structure and ground state.", "DFT often gives a metal weak moments that the real one lacks, so this one's may not be real."]}, "run_times": {"this_property": ["Our DFT code, r²SCAN single point with density of states (8 atoms, 243 k-points, 1,156-point k-mesh for the density of states, spin-polarised): 54 s on 16 vCPUs (AMD EPYC)."]}}